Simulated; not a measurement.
{"formula": "Ba7AgAu4", "space_group": "Cm", "property": "Mössbauer parameters", "of": {"nucleus": "197Au"}, "method": {"name": "r²SCAN", "program": "dft", "known_error": "Those of linear gold(I) were 11 to 38% too small, and those of square-planar gold(III) up to 1.9 mm/s off, most of all where the measured one is near zero."}, "notes": ["Spin–orbit coupling is left out, which can move the gradients at and beside Au. In our tests it moved some heavy elements' by next to nothing, and Bi's in Bi₂Se₃ by over half.", "The line was fitted to shifts from −1.47 to +2.45 mm/s, so one outside that range may be further off."], "structure": {"cell": {"a": 15.637, "b": 4.597, "c": 14.186, "beta": 104.04}, "sites": [["Ba", "2a", 0, 0, 0], ["Ba", "2a", 0.083, 0, 0.572], ["Ba", "2a", 0.2949, 0, 0.4301], ["Ba", "2a", 0.3878, 0, 0.736], ["Ba", "2a", 0.5415, 0, 0.2796], ["Ba", "2a", 0.6957, 0, 0.8349], ["Ba", "2a", 0.7782, 0, 0.1387], ["Ag", "2a", 0.9225, 0, 0.3621], ["Au", "2a", 0.0416, 0, 0.7859], ["Au", "2a", 0.1579, 0, 0.2081], ["Au", "2a", 0.3399, 0, 0.9694], ["Au", "2a", 0.7428, 0, 0.6035]], "relaxed_in": "r²SCAN", "starting_structure": "a calculated one from the Alexandria database"}, "values": {"sites": {"Au1": {"isomer_shift_mm_per_s": null, "quadrupole_splitting_mm_per_s": 0.34, "Vzz_1e21_V_per_m2": 3.01, "asymmetry": 0.59, "Vzz_axis": "at 73° to its shortest bond (to Ba)"}, "Au2": {"isomer_shift_mm_per_s": null, "quadrupole_splitting_mm_per_s": -1.15, "Vzz_1e21_V_per_m2": -10.7, "asymmetry": 0.29, "Vzz_axis": "towards a neighbouring Ba"}, "Au3": {"isomer_shift_mm_per_s": null, "quadrupole_splitting_mm_per_s": -1.17, "Vzz_1e21_V_per_m2": -10.8, "asymmetry": 0.39, "Vzz_axis": "at 85° to its shortest bond (to Ba)"}, "Au4": {"isomer_shift_mm_per_s": null, "quadrupole_splitting_mm_per_s": -1.05, "Vzz_1e21_V_per_m2": -9.71, "asymmetry": 0.32, "Vzz_axis": "at 87° to its shortest bond (to Ba)"}}}, "ground_state": {"method": "r²SCAN", "program": "dft", "energy_above_hull_meV_per_atom": 33, "magnetic_order": "none"}, "notes_on_the_results": {"notes": ["The parameters are for atoms at rest. Velocities are for the γ ray of 77.3 keV. The splitting has the sign of eQVzz, for the ground level's tabulated quadrupole moment Q of +547 mb (Stone, IAEA, INDC(NDS)-0833, 2021). A site's number counts its element's sites in the structure's order.", "At Au1 the isomer shift comes out as +8.89 mm/s.", "At Au2 the isomer shift comes out as +8.75 mm/s.", "At Au3 the isomer shift comes out as +7.36 mm/s.", "At Au4 the isomer shift comes out as +7.42 mm/s.", "By Löwdin's projections in the DFT code, Au2's d orbitals hold 9.70 electrons, and dxy + dx²−y² − (dxz + dyz)/2 − dz² is 0.00, with z along the axis of Vzz; Au3's d orbitals hold 9.73 electrons, and dxy + dx²−y² − (dxz + dyz)/2 − dz² is −0.01, with z along the axis of Vzz; Au4's d orbitals hold 9.73 electrons, and dxy + dx²−y² − (dxz + dyz)/2 − dz² is −0.01, with z along the axis of Vzz. These counts move charge from anions to cations, so they compare only between sites with like neighbours, and to about 0.03 electron. A positive imbalance makes Vzz more positive, but uneven p orbitals, which aren't counted, often outweigh it.", "The isomer shift is against a source in Pt, from the density at the nucleus by a straight line that is fitted to the measured shifts of 12 sites. It misses those by nearly a fifth of their range, so the shift isn't given as a value."]}, "run_times": {"this_property": ["r²SCAN single point with electric field gradients (12 atoms, 432 k-points): 99 s on 16 vCPUs (Intel Xeon).", "r²SCAN single point with electric field gradients on a coarser k-mesh as a check (12 atoms, 225 k-points): 3.3 min on 4 vCPUs (Intel Xeon).", "r²SCAN single point (12 atoms, 225 k-points): 51 s on 16 vCPUs (AMD EPYC).", "Together these used 53 vCPU-minutes."]}}